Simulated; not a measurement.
{"formula": "PbBi2Nb2O9", "space_group": "Cmc2_1", "property": "band gap", "method": {"name": "HSE06, without phonons or spin–orbit coupling, but for the values that name the coupling", "program": "dft", "known_error": "In our tests on 25 oxides of early transition metals to which it gave 2 to 4 eV, HSE06 missed the measured gap, mostly an edge of absorption, by 0.4 eV on average, and was usually too wide."}, "notes": ["The change that spin–orbit coupling makes to the gap is from HSE06 made self-consistent with it.", "Coordinates of k are in the reciprocal axes of the conventional cell."], "values": {"band_gap_eV": 3.45, "gap_type": "indirect", "valence_top_at": "zone-boundary point k = (0.5, 0.5, 0.5)", "conduction_bottom_at": "zone-boundary point k = (1, 0, 0)", "least_direct_gap_eV": 3.86, "least_direct_gap_at": "zone-boundary point k = (1, 0, 0)", "band_gap_with_spin_orbit_eV": 3.31, "least_direct_gap_with_spin_orbit_eV": 3.77}, "measured": ["The measured optical gap is 2.88 eV, at an unstated temperature, by diffuse reflectance, on a powder, taken here to be of the form with space group Cmc2_1 (Kim et al., Journal of the American Chemical Society, 2004).", "A measured optical gap includes the effect of vibrations, which usually narrow it, by as much as 1 eV in the widest gaps. The exciton's binding lowers it too, and only some calculations include that. It can lie above a calculated one where the gap is indirect or forbidden, or where it is read from a Tauc plot, which depends on the kind of transition that is assumed.", "Measured: optical gap 2.88 eV."], "structure": {"cell": {"a": 24.987, "b": 5.599, "c": 5.64}, "sites": [["Pb", "4a", 0, 0.2457, 0], ["Bi", "8b", 0.2001, 0.2788, 0.062], ["Nb", "8b", 0.0848, 0.2496, 0.4782], ["O", "4a", 0, 0.2095, 0.4309], ["O", "8b", 0.071, 0.4879, 0.7079], ["O", "8b", 0.0858, 0.0204, 0.1792], ["O", "8b", 0.158, 0.3081, 0.4372], ["O", "8b", 0.2498, 0.0199, 0.2608]], "relaxed_in": "r²SCAN", "starting_structure": "a calculated one from the Materials Project"}, "ground_state": {"method": "r²SCAN", "program": "dft", "energy_above_hull_meV_per_atom": 0, "band_gap_eV": 2.72, "band_gap_with_spin_orbit_eV": 2.63, "magnetic_order": "none"}, "run_times": {"this_property": ["HSE06 single point with band energies, 2 runs (28 atoms): 33 s (15 k-points, bands at 2 k-points) and 1.8 min (36 k-points, bands at 4 k-points) on 16 vCPUs (AMD EPYC).", "HSE06+SOC single point with band energies (28 atoms, 15 k-points, bands at 2 k-points): 10 min on 8 vCPUs (AMD EPYC).", "Together these used 2.0 vCPU-hours."]}}